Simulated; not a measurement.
{"formula": "MnO", "space_group": "Fm-3m", "property": "the optical frequencies, with the atoms that move in each", "method": {"name": "lattice dynamics at Γ, starting from the crystal as relaxed in PBE+D3", "program": "our DFT code", "run_in": "PBE+D3", "as_run": ["Our DFT code calculated the vibrations at Γ by perturbation theory in PBE+D3, for the relaxed crystal, in its magnetic order and averaged over that order's domains."], "in_general": "The harmonic frequencies at the zone centre of the primitive cell are calculated in the ground state's own method and magnetic order, for a metal or an insulator. They leave out the longitudinal shift, anharmonicity and the rest of the zone, so they can't show that a crystal is stable. Against 15 or more crystals' measurements, r²SCAN's and HSE06's highest frequency was typically 2 or 3% off, more if soft. Our DFT code gives the force constants, or VASP the forces on displaced atoms, from which our own scripts take them. The scripts impose the crystal's symmetry and the acoustic sum rule, and find the modes."}, "notes": ["Our DFT code calculated the vibrations at Γ by perturbation theory in PBE+D3, for the relaxed crystal, in its magnetic order and averaged over that order's domains."], "caution": "Some of these results are doubtful; see the notes after them.", "values": {"lowest_optical_vibration_at_Γ_in_cm⁻¹": 151, "highest_vibration_at_Γ_without_the_longitudinal_shift_in_cm⁻¹": 151}, "structure": {"cell": {"a": 4.456}, "sites": [["Mn", "4a", 0, 0, 0], ["O", "4b", 0.5, 0.5, 0.5]], "relaxed_in": "PBE+D3", "starting_structure": "a measured one from the Crystallography Open Database"}, "notes_on_the_results": {"notes": ["Optical vibrations at Γ in cm⁻¹: 151 (×3). Its kinetic energy is 77% O and 23% Mn. In a polar crystal these are the transverse frequencies.", "Each element's frequency in cm⁻¹, if one of its atoms moved in every primitive cell, all in step, with the other atoms held, as a root mean square over sites and directions: Mn 72 and O 133. That leaves out the forces between an atom and its own copies, the nearest 3.2 Å away, so an atom that moved alone could be far faster. The root mean square of all the frequencies at Γ, with the three acoustic ones as zero, is 107 cm⁻¹."], "on_the_method": {"caveats": ["D3's coefficients change steeply with this crystal's size, which may have given it a false cell, energy, modulus or magnetic order."]}}, "run_times": {"this_calculation": ["Our DFT code, PBE+D3 DFPT Γ-point phonons with their ground state (4 atoms, 500 k-points, spin-polarised): 27 s on 16 vCPUs (AMD EPYC)."]}}